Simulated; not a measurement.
{"material": "amorphous In₁₉Se₈₁", "nominal_atomic_percent": {"In": 19.0, "Se": 81.0}, "how_its_cells_were_made": "A learned potential (a NEP) cooled 6 melts of about 100 atoms (starting temperature 1200 K) at 0.7 K/ps, under 0.3 GPa, and another, PET-MAD, annealed them. VASP, in r²SCAN+rVV10 without spin, then relaxed each glass's atoms and volume at 0 K. The melts were cooled under a load, which was chosen to bring six trial glasses near their measured densities. So fast a quench leaves more disorder than a real glass has, and the composition may really crystallise or unmix.", "cell": "Number 4 of 6. One cell's values scatter about the glass's.", "atoms_in_the_cell": {"In": 18, "Se": 79}, "structure": {"method": "A learned potential's quench, last relaxed in r²SCAN+rVV10 by our DFT code.", "cubic_cell_side_angstrom": 14.171, "positions_angstrom": {"In": [[5.03, 4.83, 0.33], [10.99, 8.77, 2.05], [8.54, 11.04, 0.41], [10.74, 13.61, 2.15], [2.49, 12.72, 0.98], [7.47, 2.49, 1.29], [3.32, 6.98, 3.31], [9.76, 0.63, 12.93], [6.73, 3.87, 7.87], [1.82, 9.58, 5.67], [5.89, 4.56, 3.98], [8.53, 2.15, 5.36], [10.56, 7.99, 12.78], [12.63, 11.56, 13.75], [7.03, 2.6, 11.81], [3.98, 6.79, 6.79], [4.24, 5.68, 10.58], [9.18, 1.47, 9.15]], "Se": [[5.53, 7.29, 4.65], [4.78, 9.96, 10.87], [7.81, 0.17, 11.13], [5.51, 11.61, 5.82], [2.11, 6.46, 9.17], [7.24, 5.17, 1.77], [8.35, 13.83, 0.84], [12.37, 2.75, 3.76], [12.89, 6.85, 7.44], [2.66, 5.02, 12.83], [9.43, 7.45, 3.67], [13.94, 5.35, 0.65], [10.78, 2.42, 7.06], [10.17, 11.6, 12.5], [5.32, 2.28, 13.82], [8.38, 3.97, 9.94], [2.3, 2.95, 5.5], [11.79, 4.99, 3.66], [7.34, 11.7, 7.3], [4.1, 12.22, 11.03], [1.31, 0.24, 13.37], [7.12, 11.05, 4.05], [2.97, 10.66, 3.58], [5.8, 10.93, 0.46], [3.63, 9.55, 7.6], [10.7, 6.22, 6.96], [4.3, 4.02, 6.23], [7.1, 10.0, 10.57], [0.53, 11.95, 12.12], [2.45, 7.33, 13.24], [2.47, 9.0, 1.95], [13.09, 0.37, 10.35], [11.33, 1.77, 10.92], [3.45, 4.55, 2.45], [5.9, 6.36, 8.55], [11.69, 5.38, 1.3], [10.49, 13.05, 6.32], [12.38, 10.53, 5.15], [13.09, 13.07, 3.56], [13.88, 3.03, 0.16], [6.03, 6.49, 12.42], [14.04, 11.71, 2.0], [3.69, 14.09, 4.56], [6.21, 9.58, 2.59], [1.98, 8.81, 9.16], [12.14, 12.43, 9.73], [2.28, 0.56, 2.78], [11.14, 5.64, 11.94], [9.13, 3.14, 13.53], [10.22, 1.85, 3.24], [13.24, 6.39, 11.16], [2.1, 13.22, 6.1], [12.08, 0.56, 6.45], [0.65, 4.06, 6.71], [8.03, 4.7, 5.72], [0.05, 2.5, 8.37], [9.73, 8.11, 5.88], [2.57, 0.07, 8.17], [2.87, 1.97, 10.99], [12.07, 0.01, 0.0], [6.5, 1.79, 3.6], [4.79, 3.09, 10.07], [10.1, 12.81, 8.7], [1.03, 3.29, 10.38], [5.1, 12.98, 1.23], [7.15, 1.17, 7.38], [2.0, 10.71, 13.48], [1.89, 2.25, 0.46], [13.34, 9.22, 3.58], [10.38, 9.82, 10.94], [7.43, 9.55, 8.29], [4.67, 7.77, 13.98], [1.66, 6.97, 5.38], [9.95, 11.15, 2.66], [12.76, 7.98, 9.51], [4.61, 13.36, 9.04], [13.93, 10.67, 6.9], [8.69, 8.34, 0.34], [12.67, 8.87, 0.0]]}}, "density": {"method": "The volume that VASP's r²SCAN+rVV10 gave after the learned potential's quench.", "known_error": "It was about 4% under the measured density in 32 chalcogenide glasses and films.", "g_per_cm3": 4.85}, "thermal_conductivity": {"method": "Calculated by the harmonic theory of Allen and Feldman, in r²SCAN+rVV10 without spin, by our plane-wave PAW DFT code. That relaxed the cell's atoms again at its volume, to 0.003 eV/Å, and found its force constants by perturbation theory, at 300 eV and Γ. They were interpolated to 4×4×4 wavevectors. The long-ranged forces of the Born charges are left out in this cell, where the filled and empty levels at that k-point, which may be a defect's, lie within 0.5 eV, and the levels there are smeared by 0.05 eV. A mode's diffusivity sums its couplings to the others by the heat flux, and we gave that sum's delta function a Gaussian's standard deviation of 0.38 meV, which is four spacings of the lower half of the modes. The modes have Bose–Einstein statistics, and the structure is frozen at every temperature. Anharmonicity, the long free paths of sound waves, any electrons' heat and a film's interfaces are left out.", "known_error": "It usually reads low, and it failed its check on changes. For about 35 chalcogenide glasses and films at room temperature, it gave a median of about 0.75 of the measured value, and 0.6 to 1.15 for eight in ten. Most bulk selenides read about 0.7, as did Ge₂Sb₂Te₅, the best-measured film, while one laboratory's films and two Te-rich glasses mostly read high. It followed the changes among bulk Ge–Ga–Se glasses, but among like tellurides it did worse than assuming none. Other temperatures are unchecked, and many such glasses soften or crystallise below 600 K.", "cautions": ["Some of these results are doubtful; see the notes after them."], "at_300_k_w_per_m_k": 0.15, "along_x_y_and_z_at_300_k_w_per_m_k": [0.122, 0.125, 0.203], "by_temperature_w_per_m_k": {"100 K": 0.137, "150 K": 0.145, "200 K": 0.148, "250 K": 0.149, "300 K": 0.15, "400 K": 0.151, "500 K": 0.151, "600 K": 0.151}, "notes_on_the_results": {"cautions": ["In this cell, the Bragg reflections are near or over our limit for a glass, so there may be some crystalline order."]}}, "run_times": ["r²SCAN+rVV10 relaxation, perturbation theory and Allen–Feldman sums in our DFT code (97 atoms): 1,008 s on 16 vCPUs (AMD EPYC)."]}